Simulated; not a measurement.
{"title": "Electromigration: the electrons' wind on Al as it jumps into a vacancy of Al3Ni", "method": "Plane-wave PAW DFT, at 570 eV with a Fermi–Dirac smearing of 0.1 eV and no spin–orbit coupling, in a cell of 128 sites at the cold lattice. r²SCAN relaxed this named jump's ends, from shaken starts, and its path, by a nudged elastic band of five images that also tried three routes to the side, and searched its start and top for lower electronic states. Other routes through the crystal weren't searched here. On a spline through that band, and with no further relaxation, 11 images (half of them by symmetry) gave self-consistent Hamiltonians on 4×4×4 k-points, which the program projected on s, p and d orbitals on 2×2×2. The highest energy is that of a parabola through the top three. The wind is from our own script, and not from that program. It sets each Hamiltonian into the infinite crystal, solves for the scattered waves at the Fermi level (broadened by 0.06 eV) to all orders, fills them as a current would with one relaxation time for all, and sums their work on the atom and its yielding neighbours. Between images it interpolates the Hamiltonians by a cubic, and takes more points of that wherever the force peaks. PBEsol, RPBE and LAK take the same path, scaled to each one's own volume of the crystal, and start from the same spin state. This is a jump in the bulk, whereas atoms in a thin line mostly move along its boundaries and faces. LAK's energies aren't given.", "our tests": "From cells of 64 sites to ones of 108 or 125, r²SCAN's K changed by 1 to 11% for the own atoms of Al, Cu and Mo, by 9 µΩ·cm (over half of a value near zero) for Rh's, and by 40% for Ni in NiAl. From about 100 sites to twice as many, it changed by 7% for that jump and by 4% for one of Al in CuAl2. Twice as many images changed it by 2% or less for Mn in Cu and Nb in Al3Nb, by 3 and 12 µΩ·cm (17% and nearly all, of values near zero) for Ir in IrAl and Rh in RhSi, and by 6 to 48% for Co in Cu, Rh, Ir, W and Co2Si, whose electronic state seems to switch on the way. A band of 11 images changed it by at most 5% in five crooked jumps, and twice the broadening raised Mo's by 11%. On unrelaxed jumps in PBEsol, a rough second route through the program's own linear response gave the force at the top within about 15% in Cu and Al and 35% in Mo. The single relaxation time is untested, and matters most where electrons and holes nearly cancel.", "lab check": "This method missed its lab check. Against 14 firmly measured effective charges times resistivities, nearly all in noble or simple metals, the main method had the wrong sign in 1 (sodium, whose cold cell distorted), and erred by a factor of 1.7 on average, with a wrong sign counted as tenfold. Against 14 less certain ones it had the wrong sign in 4, and the factor was 3.3. In transition metals its sign was wrong in 3 of 4. Most measurements include the direct force, and laboratories differ severalfold. We found none for Ru, Mo, Rh, Ir, W or a compound.", "host": {"formula": "Al3Ni", "structure": "space group Pnma", "space group": "Pnma (62)", "a, b and c in r²SCAN, Å": [6.581, 7.308, 4.77]}, "jump": {"sites": "from the Al site 8d to another", "length, Å": 2.83, "in units of a, b and c": [0.0, -0.39, 0.0], "its path, in r²SCAN": "With its copies this jump leads only among a few sites, so it carries no matter by itself."}, "result": {"about": "K is the current's work over the whole jump, divided by the jump's length, the charge e and the current density. It's negative where the atom is pushed along the electrons' flow, towards the anode, and K over the metal's resistivity is the wind's part of this jump's effective charge Z*. The field's direct force isn't in it. An element's measured Z* combines all the jumps that carry it through the crystal, and a solute's also has the flow of vacancies around it.", "the wind's coefficient K, in µΩ·cm, for a current along the jump": {"r²SCAN": -37, "PBEsol": -34, "RPBE": -35, "LAK": -40}, "K with the Fermi level 0.05 eV lower and higher, in r²SCAN": [-36, -36], "direction": "As calculated, with the current along the jump, the wind pushes it along the electrons' flow in each method, and their range is 16% of their mean. K's real sign may be the opposite, since this method often had the wrong sign against the few, uncertain measurements in transition metals.", "the size of its mean force at 10 MA/cm², in r²SCAN, eV/µm": 0.037, "the highest energy over the start, with no current, eV": {"r²SCAN": 0.89, "PBEsol": 0.85, "RPBE": 0.83}, "rates": {"about": "The common logarithm of (kT/h) exp(−E/kT), per second, for this jump once the vacancy is there, with the highest energy as E. The prefactor is assumed, so it may be a power of ten or two off. In our tests, larger cells changed such barriers by up to 7%, or by up to about 2.5 powers of ten at 105 °C.", "105 °C": {"r²SCAN": 1.0, "PBEsol": 1.6, "RPBE": 1.8}, "400 °C": {"r²SCAN": 6.5, "PBEsol": 6.8, "RPBE": 6.9}}}, "along the path, in r²SCAN": {"the atom's progress along the jump at each image, Å": [0.05, 0.25, 0.48, 0.78, 1.09, 1.41, 1.73, 2.05, 2.34, 2.58, 2.77], "energy at each image, eV": [0.0, 0.09, 0.31, 0.6, 0.82, 0.89, 0.82, 0.6, 0.31, 0.09, 0.0], "K in each stretch between images, µΩ·cm": [-36, -50, -56, -45, -11, -11, -45, -56, -50, -36], "its nearest atoms in r²SCAN, Å": {"at the start": ["1 Ni at 2.41", "1 Ni at 2.44", "1 Ni at 2.47", "1 Al at 2.72", "1 Al at 2.73", "1 Al at 2.75", "1 Al at 2.76", "1 Al at 2.77"], "at the top": ["1 Ni at 2.28", "1 Ni at 2.31", "1 Al at 2.52", "1 Al at 2.66", "1 Al at 2.69"]}, "the whole defect's resistivity, µΩ·cm per at.%": {"by our script, with Ziman's formula, along the jump": {"at the start": 17.5, "at the middle image": 21.5}, "at the start, as a mean over directions": {"by that formula": 21.8, "by the program's own solver, in r²SCAN": 20.5}}}, "series": ["The electrons' wind on the host atoms in conductors for wiring"], "structures, in r²SCAN": {"crystal": {"primitive vectors, Å": [[0.0, 0.0, 4.7698], [6.5805, 0.0, 0.0], [0.0, 7.3082, 0.0]], "atoms, Å": ["Al 0.0608 1.8271 4.3688", "Al 1.1233 3.2417 1.7423", "Al 1.1233 0.4124 1.7423", "Al 2.1669 4.0666 4.1272", "Al 4.4136 3.2417 0.6427", "Al 5.4572 6.8958 3.0276", "Al 4.4136 0.4124 0.6427", "Al 5.4572 4.0666 3.0276", "Al 2.1669 6.8958 4.1272", "Al 3.3511 1.8271 2.786", "Al 6.5197 5.4812 0.4011", "Al 3.2294 5.4812 1.9838", "Ni 5.7259 1.8271 2.1173", "Ni 2.4356 1.8271 0.2676", "Ni 0.8546 5.4812 2.6526", "Ni 4.1449 5.4812 4.5022"], "supercell, in primitive vectors": [[0, -2, 0], [-2, -1, -1], [2, 1, -1]]}, "the jump's two sites, Å": [[1.1233, 3.2417, 1.7423], [1.1233, 0.4124, 1.7423]], "the atom and its nearest at the start, from its first site": ["Al -0.019 -0.053 0.006", "Ni 1.336 -1.369 -1.491", "Ni -2.046 -1.372 0.368", "Ni -0.267 2.235 0.901", "Al -2.259 0.845 1.268", "Al -1.029 -1.54 -2.043", "Al 1.047 0.836 2.376", "Al 1.051 0.845 -2.373", "Al 2.189 -1.426 0.972", "Al -1.186 2.247 -1.344", "Al -1.059 -1.389 2.584", "Al 2.105 2.24 0.23", "Al -3.301 -0.001 -1.121", "Al 3.306 0.016 -1.107", "Ni 1.302 -1.418 3.238", "Al -2.236 0.816 -3.48", "Al -1.19 2.235 3.428", "Al -2.059 -3.632 1.227", "Al 0.975 -3.616 2.255", "Ni 3.035 2.254 -2.022", "Al 0.983 -3.637 -2.218"], "the atom and its nearest at the top, from its first site": ["Al 0.135 -1.413 0.4", "Ni -2.141 -1.415 0.433", "Ni 1.375 -1.414 -1.553", "Al 2.549 -1.407 1.136", "Al -1.198 -1.416 2.701", "Al -1.03 -1.413 -2.029", "Ni 1.241 -1.415 3.107", "Al 0.99 0.822 2.255", "Al 0.99 -3.651 2.253", "Al -2.11 0.831 1.234", "Al -2.112 -3.662 1.234", "Al 0.979 0.829 -2.214", "Al 0.983 -3.658 -2.218", "Ni -0.254 2.323 0.9", "Ni -0.253 -5.152 0.9", "Al 3.313 -0.008 -1.131", "Al 3.312 -2.821 -1.129", "Al -3.319 0.005 -1.082", "Al -3.319 -2.833 -1.08", "Al 2.102 2.237 0.227", "Al 2.102 -5.071 0.225"]}, "run_times": ["r²SCAN relaxation of the perfect crystal (16 atoms): 66 s on 8 vCPUs (AMD EPYC).", "r²SCAN relaxations and nudged elastic band in the DFT code (127 atoms): 2,477 s on 16 vCPUs (AMD EPYC).", "r²SCAN single points along a jump, with their models in local orbitals, in the DFT code (127 atoms): 2,755 s on 32 vCPUs (Intel Xeon).", "PBEsol stresses of the perfect crystal, for its volume, in the DFT code (16 atoms): 97 s on 8 vCPUs (AMD EPYC).", "PBEsol single points along a jump, with their models in local orbitals, in the DFT code (127 atoms): 2,874 s on 32 vCPUs (AMD EPYC 9755).", "RPBE stresses of the perfect crystal, for its volume, in the DFT code (16 atoms): 182 s on 8 vCPUs (Intel Xeon).", "RPBE single points along a jump, with their models in local orbitals, in the DFT code (127 atoms): 2,924 s on 32 vCPUs (Intel Xeon).", "LAK stresses of the perfect crystal, for its volume, in the DFT code (16 atoms): 187 s on 8 vCPUs (Intel Xeon).", "LAK single points along a jump, with their models in local orbitals, in the DFT code (127 atoms): 3,675 s on 32 vCPUs (AMD EPYC 9755).", "r²SCAN residual resistivity in the DFT code (127 atoms): 1,189 s on 16 vCPUs (Intel Xeon 6975P-C)."]}